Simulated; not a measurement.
{"formula": "NaReBr6", "space_group": "C2/m", "property": "Bader charges", "method": {"name": "r²SCAN+rVV10, with Bader's analysis of the density", "program": "our DFT code", "known_error": "In our tests on over 100 crystals, our DFT code's and VASP's mean charges of an element differed by 0.01 e in the median, and by about 0.3 e at most, in perchlorates, where our DFT code's match a calculation with all the electrons."}, "notes": ["A Bader charge is not an oxidation state: in a salt it's usually smaller, and in an alloy it also counts how the atoms share the space.", "Our own script averages the atoms' charges, and gives any maximum of the density on a bond between two like atoms of a non-metal or metalloid to those atoms.", "Electrons between the atoms, as in an electride, count as an atom's unless the density has a maximum there.", "The values leave out spin–orbit coupling.", "The remaining notes are on the crystal's structure and ground state.", "Without a U, r²SCAN+rVV10 can turn an insulating oxide or halide with moments into a metal.", "The magnetic orders were compared without spin–orbit coupling, which is strong on Re, and can change which is lowest.", "r²SCAN+rVV10 can give a metal moments that are too large, or that the real one lacks, and can choose the wrong order."], "values": {"mean_charges_e": {"Na": 0.87, "Re": 1.58, "Br": -0.41}, "mean_basin_volumes_Å3": {"Na": 9.5, "Re": 14.2, "Br": 34.9}}, "structure": {"cell": {"a": 6.987, "b": 10.905, "c": 6.444, "beta": 108.23}, "sites": [["Na", "2a", 0, 0, 0], ["Re", "2d", 0, 0.5, 0.5], ["Br", "4i", 0.2737, 0, 0.7246], ["Br", "8j", 0.2057, 0.3356, 0.7351]], "relaxed_in": "r²SCAN+rVV10", "starting_structure": "a calculated one from the Open Quantum Materials Database"}, "ground_state": {"method": "r²SCAN+rVV10", "program": "our DFT code", "energy_above_hull_meV_per_atom": 45, "magnetic_order": "ferromagnetic"}, "run_times": {"this_property": ["Our DFT code, r²SCAN+rVV10 single point with Bader charges (8 atoms, 8×8×8 k-mesh, spin-polarised): 81 s on 16 vCPUs (Intel Xeon)."]}}